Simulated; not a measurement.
{"formula": "Ga2Se3", "space_group": "Imm2", "property": "quasiparticle band gap", "method": {"name": "G₀W₀ from r²SCAN, without phonons or spin–orbit coupling, but for the values that name the coupling", "program": "dft", "known_error": "In our tests on 44 semiconductors without heavy atoms, none an oxide, G₀W₀ from r²SCAN missed the measured band gap by 0.15 eV on average, and was more often too wide."}, "notes": ["For the gap with spin–orbit coupling, each band edge is moved as the coupling moves it in r²SCAN.", "The DFT code gives the quasiparticle levels, and our own scripts extrapolate them in plane waves and k-points and interpolate them onto a denser mesh of k-points.", "Coordinates of k are in the reciprocal axes of the conventional cell."], "caution": "The crystal's structure or ground state is in some doubt; see the notes after the results.", "structure": {"cell": {"a": 3.834, "b": 11.57, "c": 5.556}, "sites": [["Ga", "4d", 0, 0.1599, 0], ["Se", "2a", 0, 0, 0.2563], ["Se", "4d", 0, 0.3412, 0.2237]], "relaxed_in": "r²SCAN+rVV10", "starting_structure": "a calculated one from the Materials Project"}, "values": {"band_gap_eV": 1.95, "gap_type": "indirect", "valence_top_at": "zone-boundary point k = (0, 1, 0)", "conduction_bottom_at": "Γ", "least_direct_gap_eV": 2.06, "least_direct_gap_at": "Γ", "numerical_error_eV": 0.05, "quasiparticle_weight_at_valence_top": 0.77, "quasiparticle_weight_at_conduction_bottom": 0.8, "gap_between_the_same_states_in_r²SCAN_eV": 1.1, "gap_between_the_same_states_with_bare_exchange_eV": 7.3, "band_gap_with_spin_orbit_eV": 1.95, "least_direct_gap_with_spin_orbit_eV": 2.04}, "measured": ["Measured on Ga2Se3 (phase not stated): band gap 2.0 eV.", "Measured on Ga2Se3 (β, Cc): band gap 1.98 eV (300 K, indirect, optical absorption).", "Measured on Ga2Se3 (α, sphalerite, F-43m): smallest direct gap 2.1 eV."], "ground_state": {"method": "r²SCAN+rVV10", "program": "dft", "energy_above_hull_meV_per_atom": 7, "band_gap_eV": 1.07, "magnetic_order": "none"}, "notes_on_the_results": {"notes": ["G₀W₀ starts from r²SCAN without rVV10, whose gap on this structure is 1.10 eV.", "On 128 k-points, with the screening and the empty bands cut off at 100 eV, G₀W₀'s gap is an unconverged 1.95 eV. Extrapolating the mesh, from 60 and 128 points, changes that by +0.01 eV. Extrapolating the basis, by runs with harder PAW files and cutoffs of up to 260 eV on a coarser mesh, and by a remainder that is fitted to higher cutoffs in small cells, changes it by −0.01 eV. The numerical error is about ±0.05 eV, mostly from the basis.", "Spin–orbit coupling changes r²SCAN's gap by under 0.02 eV.", "The remaining notes are on the crystal's structure and ground state.", "The crystal lies 7 meV per atom above another structure of this formula, a measured one (COD 2020137) in space group Cc."]}, "run_times": {"this_property": ["G₀W₀@r²SCAN quasiparticle energies with their ground state, 5 runs (5 atoms): from 7 s (2×2×2 k-mesh, 317 bands, 100 eV screening cutoff) to 47 s (2×2×2 k-mesh, 1,218 bands, 260 eV screening cutoff) on 4 vCPUs (AMD EPYC), summing to 2.0 min.", "G₀W₀@r²SCAN quasiparticle energies with their ground state (5 atoms, 128 k-points, 317 bands, 100 eV screening cutoff): 19 s on 16 vCPUs (AMD EPYC).", "r²SCAN+rVV10 single point with band energies, 2 runs (5 atoms, 64 k-points): 6 s (bands at 1 k-point) and 7 s (bands at 36 k-points) on 4 vCPUs (AMD EPYC).", "r²SCAN single point, 2 runs (5 atoms): 5 s (64 k-points) and 13 s (320 k-points) on 4 vCPUs (AMD EPYC).", "r²SCAN single point with band energies, 2 runs (5 atoms, 64 k-points): 7 s (bands at 8 k-points) and 10 s (bands at 96 k-points) on 4 vCPUs (AMD EPYC).", "r²SCAN+SOC single point with band energies (5 atoms, 64 k-points, with a search for the band edges over many further k-points): 10 s on 16 vCPUs (AMD EPYC).", "r²SCAN single point with band energies (5 atoms, 64 k-points, bands at 1 k-point): 5 s on 4 vCPUs (AMD EPYC).", "Together these used 19 vCPU-minutes."]}}